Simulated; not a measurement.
{"formula": "Sr2Mg16Zn", "space_group": "R3m", "property": "orbital make-up of the electronic states", "method": {"name": "r²SCAN, with Löwdin's projections of the states", "program": "our DFT code", "known_error": "In our tests on 61 crystals, our DFT code and VASP agreed within 0.05 eV on a centre and 1 point on a share nine times in ten, but another choice of orbitals often changes a share by 10 to 60% of itself, and typically moves a centre by 0.1 eV, or by 0.3 for an early metal's d and 0.7 for a metal's p."}, "notes": ["Our DFT code projects the states on free atoms' orbitals, made orthogonal by Löwdin's method, and our own script averages over energy, so counts and shares are approximate.", "A shell's centre is the mean energy of the middle 80% of its filled states, over all its element's atoms, and its marks are the means around their 10% and 90% points. Its count includes its share of the bonds, so a formally empty shell has one too.", "In our tests against measurement (in arXiv:1505.05245 and arXiv:2007.11150), r²SCAN put the d states of Zn and Cd 1.6 to 3.2 eV too high.", "Energies are from the Fermi level, and states are counted down to −17 eV. A shell may have gaps between its marks, so its centre is a mean and needn't be a level. Weight in a distant band can pull a mark far out, and the centre too.", "Densities of states are of both spins, and are converged to about 5%, except beside narrow peaks and in dips. Those at the Fermi level are averaged over about 0.1 eV, so beside a steep edge they take in its tail.", "The empty d shell of Sr is projected on for the shares, and not for the counts.", "The d shell of Sr is wide enough to take in part of the neighbours' states, so its weight at the Fermi level can be too high."], "caution": "Some of these results are doubtful; see the notes after them.", "values": {"filled_shells": {"Zn 3d": {"electrons_per_atom": 10.0, "centre_eV": -7.14, "lower_mark_eV": -7.2, "upper_mark_eV": -7.1}}, "states_at_the_fermi_level_per_eV_per_atom": 0.45, "mean_states_per_eV_per_atom_in_ranges_from_the_fermi_level": {"−1.5 to 0 eV": 0.47, "−0.3 to 0 eV": 0.48, "0 to 0.3 eV": 0.42, "0 to 1.5 eV": 0.39}, "shares_at_the_fermi_level_percent": {"Sr 4d": 26, "the rest": 74}, "states_at_the_fermi_level_per_eV_per_atom_of_its_element": {"Sr 4d": 1.12, "Zn 3d": 0.003}}, "structure": {"cell": {"a": 10.42, "c": 15.28}, "sites": [["Sr", "3a", 0, 0, 0], ["Sr", "3a", 0, 0, 0.3307], ["Mg", "3a", 0, 0, 0.5809], ["Mg", "9b", 0.1663, 0.8337, 0.1531], ["Mg", "9b", 0.1665, 0.8335, 0.845], ["Mg", "9b", 0.1698, 0.8302, 0.4994], ["Mg", "18c", 0.0001, 0.2962, 0.6662], ["Zn", "3a", 0, 0, 0.7721]], "relaxed_in": "r²SCAN", "starting_structure": "a calculated one from the Alexandria database"}, "ground_state": {"method": "r²SCAN", "program": "our DFT code", "energy_above_hull_meV_per_atom": 27, "magnetic_order": "none"}, "notes_on_the_results": {"notes": ["Within 1.5 eV of the Fermi level the density of states, per eV and atom and averaged over about 0.1 eV, is highest (0.60) at the upper end of that range. Within 1.5 eV of the Fermi level it is lowest (0.28) at +0.65 eV.", "The rest of the states lies in shells that aren't named, such as most elements' outer s, or in no orbital, as between the atoms. At the Fermi level it is so large that the named shells are a poor description. Most metals' empty p shells aren't projected on, so their neighbours' counts and shares take in part of that weight."]}, "run_times": {"this_property": ["Our DFT code, r²SCAN single point with density of states, 2 runs (19 atoms, 5×5×5 k-mesh, 9×9×9 k-mesh for the density of states): 66 to 69 s each on 16 vCPUs (AMD EPYC).", "Of these, the runs added for the analysis of the shells (methods run: r²SCAN) used 18 vCPU-minutes.", "Of these, the runs added for the analysis of the Fermi level (methods run: r²SCAN) used 18 vCPU-minutes.", "A calculation may also rest on runs that weren't added for it."]}}